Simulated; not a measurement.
{"formula": "Sr2ScF7", "space_group": "P2_1/c", "property": "lattice thermal conductivity", "of": {"temperature_K": 300}, "method": {"name": "the phonons' Boltzmann equation with three-phonon, four-phonon and isotope scattering, and wave-like tunnelling between branches, on forces from r²SCAN", "program": "The DFT code, phono3py 4.13 and FourPhonon 1.3, with our own scripts for the force constants", "known_error": "In our test of r²SCAN near 300 K on 7 crystals with such strongly damped phonons, it was typically a factor of 1.4 from the measured value, and mostly too low."}, "notes": ["The crystal is taken as perfectly ordered, and any mixing of its elements on one kind of site, as in a solid solution, would usually lower the conductivity, and greatly if their masses differ widely.", "The conductivity is a mean over directions, for the perfect lattice as it is at 0 K, whether or not that survives to this temperature.", "The force constants were fitted to the forces in 70 randomly displaced supercells, with Born charges found by perturbation theory with r²SCAN.", "The strongest bonds set the cubic forces' share, which says little of a loosely held atom.", "The carriers' medians are weighted by the heat that each mode carries, and that of the free path needn't be the product of the other two. These medians follow whichever modes still carry the heat, so more scattering can raise them.", "Branches are counted from the lowest at each wavevector.", "The phonons' mesh has 105 wavevectors, and a listed mode's share of the heat is that of all its equivalent wavevectors together. The modes nearest Γ also stand for the longer waves that the mesh misses, so their shares, and those of the lowest frequencies, depend on the mesh.", "Tunnelling between branches is in the conductivity, and is left out of the shares of the heat and of the medians.", "An element's sites are numbered in the order in which the structure lists them.", "Wavevectors q are in the reciprocal axes of the conventional cell.", "The remaining notes are on the crystal's structure and ground state.", "The gap of a halide in r²SCAN is typically 25 to 35% too narrow, by our tests."], "caution": "Some of these results are doubtful; see the notes after them.", "values": {"conductivity_W_per_m_K": 1.7, "conductivity_by_axis_W_per_m_K": {"a": 1.7, "b": 1.7, "c": 1.8}, "isotopically_pure_conductivity_W_per_m_K": 1.7, "conductivity_in_100_nm_grains_W_per_m_K": 1.5, "conductivity_by_axis_within_one_100_nm_grain_W_per_m_K": {"a": 1.5, "b": 1.5, "c": 1.6}, "frequency_below_which_heat_is_carried_in_100_nm_grains_cm-1": {"50%": 57, "90%": 191}, "percent_of_heat_by_the_lowest_three_branches_in_100_nm_grains": 56, "lattice_thermal_diffusivity_mm2_per_s": 0.66, "isochoric_heat_capacity_MJ_per_m3_K": 2.65, "heat_carriers": {"median_free_path_nm": 14, "median_speed_km_per_s": 2.8, "median_lifetime_ps": 4.4, "percent_of_heat_capacity_that_carries_half_the_heat": 0.49}, "frequency_below_which_heat_is_carried_cm-1": {"50%": 50, "90%": 156}, "percent_of_heat_by_frequency_cm-1": {"0 to 50": 50, "50 to 100": 32, "100 to 150": 7, "150 to 200": 2, "200 to 250": 1, "250 to 300": 1, "300 to 350": 1, "over 350": 4}, "percent_of_heat_by_branch": {"1": 23, "2": 23, "3": 15, "4": 5, "5": 9, "6": 2, "7 to 120": 23}, "modes_that_carry_the_most_heat": [{"branch": 3, "at": "q = (0, 0, 1/5)", "equivalent_wavevectors": 2, "frequency_cm-1": 43, "speed_km_per_s": 5.1, "lifetime_ps": 7.8, "percent_of_heat": 4.3}, {"branch": 3, "at": "q = (1/7, 0, 0)", "equivalent_wavevectors": 2, "frequency_cm-1": 40, "speed_km_per_s": 4.3, "lifetime_ps": 9.7, "percent_of_heat": 4.3}, {"branch": 5, "at": "q = (0, 1/3, 1/5)", "equivalent_wavevectors": 4, "frequency_cm-1": 67, "speed_km_per_s": 4.9, "lifetime_ps": 4.2, "percent_of_heat": 4.1}, {"branch": 2, "at": "q = (0, 0, 1/5)", "equivalent_wavevectors": 2, "frequency_cm-1": 26, "speed_km_per_s": 3.2, "lifetime_ps": 16, "percent_of_heat": 3.4}, {"branch": 1, "at": "q = (0, 0, 1/5)", "equivalent_wavevectors": 2, "frequency_cm-1": 25, "speed_km_per_s": 3.0, "lifetime_ps": 17, "percent_of_heat": 3.3}, {"branch": 2, "at": "q = (0, 1/3, 0)", "equivalent_wavevectors": 2, "frequency_cm-1": 29, "speed_km_per_s": 3.1, "lifetime_ps": 12, "percent_of_heat": 3.2}, {"branch": 2, "at": "q = (1/7, 0, 0)", "equivalent_wavevectors": 2, "frequency_cm-1": 28, "speed_km_per_s": 3.2, "lifetime_ps": 13, "percent_of_heat": 3.0}, {"branch": 1, "at": "q = (1/7, 0, 0)", "equivalent_wavevectors": 2, "frequency_cm-1": 28, "speed_km_per_s": 3.1, "lifetime_ps": 11, "percent_of_heat": 2.5}], "heat_capacity_weighted_anharmonic_linewidth_percent_of_frequency": 4.5, "cubic_forces_at_classical_thermal_displacements_percent_of_harmonic": 18, "four_phonon_percent_of_heat_carrying_phonons_scattering": 9, "tunnelling_percent_of_conductivity": 34}, "structure": {"cell": {"a": 5.426, "b": 12.186, "c": 8.233, "beta": 90.52}, "sites": [["Sr", "4e", 0.2369, 0.0618, 0.3238], ["Sr", "4e", 0.2366, 0.7204, 0.4469], ["Sc", "4e", 0.2791, 0.1257, 0.7854], ["F", "4e", 0.0156, 0.2457, 0.3048], ["F", "4e", 0.0166, 0.1048, 0.5918], ["F", "4e", 0.2029, 0.5381, 0.2893], ["F", "4e", 0.2067, 0.138, 0.0275], ["F", "4e", 0.3808, 0.574, 0.6279], ["F", "4e", 0.4905, 0.2309, 0.2963], ["F", "4e", 0.4908, 0.1051, 0.5762]], "relaxed_in": "r²SCAN", "starting_structure": "a calculated one from the Materials Project"}, "ground_state": {"method": "r²SCAN", "program": "dft", "energy_above_hull_meV_per_atom": 0, "magnetic_order": "none"}, "notes_on_the_results": {"notes": ["The conductivity would be 8% higher without four-phonon scattering, and unchanged in the relaxation-time approximation.", "Our own correction for the longest sound waves, which phono3py's mesh samples poorly, gives 14% of the conductivity.", "The grains' walls are taken to scatter every phonon. The conductivity in grains includes 0.60 W/(m K) of tunnelling, which was calculated again with the walls' scattering added to the modes' widths. The values by axis within one grain include tunnelling.", "Tunnelling isn't calculated again for the mean values without four-phonon scattering and with one isotope of each element, but is held at 0.60 W/(m K).", "By the fitted force constants, the lowest optical mode at Γ is 72 cm⁻¹, with 48% of its kinetic energy on F (21% on F4) and 45% on Sr (41% on Sr1); and the lowest mode of the waves that double the cell, at q = (0, 1/2, 0), is 41 cm⁻¹, moving the atoms mostly along c, with 51% of its kinetic energy on Sr (26% on Sr1 and 25% on Sr2), 36% on F and 13% on Sc. A mode can be low because its atoms are heavy, so these shares needn't show which atom is held most loosely.", "At 300 K its phonons are strongly damped. Heat then also shifts their frequencies, which is left out, and can change the value by a third or more.", "A separate calculation of its harmonic spectrum, by frozen waves, found no imaginary mode at its own wavevectors."]}, "run_times": {"this_property": ["Drawing of randomly displaced supercells: 5 s on 4 vCPUs (AMD EPYC).", "r²SCAN single point, 74 runs: from 10 s (120 atoms, 2 k-points) to 87 s (200 atoms, 6 k-points) on 16 vCPUs (AMD EPYC), summing to 30 min.", "r²SCAN DFPT permittivity and Born charges with their ground state (40 atoms, 24 k-points, further k-points of its own for the field's response): 25 s on 16 vCPUs (AMD EPYC).", "phono3py and FourPhonon, phonon Boltzmann transport with three-phonon scattering and randomly sampled four-phonon processes, after a fit of force constants to given forces (40 atoms, 105 three-phonon q-points): 21 min on 16 vCPUs (AMD EPYC).", "Together these used 14 vCPU-hours."]}}